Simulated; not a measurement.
{"formula": "NiPt2", "space_group": "P-3m1", "property": "magnetic ground state among collinear orders", "method": {"name": "r²SCAN", "program": "dft", "known_error": "On metals of V to Ni other than oxides and halides in our tests, it told rightly whether a magnet has a net moment or is an antiferromagnet in 82 of 96, made strong magnets' net moments 14% too large on average, and gave moments to 13 of 22 that have no magnetic order. Its competing phases and elements may have used any of our builds. Put on one zero, their energies agreed within 0.13 meV per atom in nine of ten, but about one magnetic run in fifty ended in another state."}, "notes": ["The moments are spins alone, and a site's is that within a sphere whose radius is about 0.4 of its atom's shortest bond.", "The values with spin–orbit coupling rest on a further run, with no atom moved and the spins started along c. All the others leave it out.", "Plain r²SCAN's moments in the antiferromagnetic metals that we tested were about right where the measured ones are large, but 1 to 2 μB too high where those are about 2 μB or less. Plain r²SCAN also gives moments, small or large, to many metals that have no magnetic order."], "caution": "Some of these results are doubtful; see the notes after them.", "values": {"magnetic_order": "antiferromagnetic", "kind_of_order_is_decided_in_this_method": true, "net_moment_μB_per_formula_unit": 0.0, "site_moments_μB": {"Ni": [1.17, -1.17], "Pt": [0.19, -0.19]}, "with_spin_orbit": {"sizes_of_spin_moments_μB": {"Ni": 1.14, "Pt": 0.17}}, "without_it_on_the_same_k_points": {"sizes_of_spin_moments_μB": {"Ni": 1.16, "Pt": 0.17}}, "list_of_orders": [{"order": "the ground state's order (spins opposed in none of the Ni–Ni pairs at 2.73 Å, none at 4.74 Å and all at 6.55 Å)", "energy_meV_per_magnetic_atom": -51}, {"order": "parallel spins", "energy_meV_per_magnetic_atom": 0}, {"order": "spins opposed in 1/3 of the Ni–Ni pairs at 2.73 Å, 2/3 at 4.74 Å and none at 6.55 Å", "energy_meV_per_magnetic_atom": 12.7}, {"order": "spins opposed in 2/3 of the Ni–Ni pairs at 2.73 Å, 2/3 at 4.74 Å and none at 6.55 Å", "energy_meV_per_magnetic_atom": 24}]}, "structure": {"cell": {"a": 2.737, "c": 6.532}, "sites": [["Ni", "1a", 0, 0, 0], ["Pt", "2d", "1/3", "2/3", 0.3139]], "relaxed_in": "r²SCAN", "starting_structure": "a calculated one from the Alexandria database"}, "ground_state": {"method": "r²SCAN", "program": "dft", "energy_above_hull_meV_per_atom": 0}, "notes_on_the_results": {"notes": ["By their coarse meshes of k-points, the list's energies can be several meV off.", "Spins are parallel out to 5.47 Å, and opposed in all of the Ni–Ni pairs at 6.53 Å and in all at 7.08 Å. The spins form alternating (001) layers, 6.5 Å apart.", "This is the lowest state found from nine collinear starts. The list's distances and energies, per Ni, are from rougher runs with fewer k-points, on the structure relaxed from parallel spins. With the two compared states relaxed and with the full k-points, this state lies 43 meV per Ni below parallel spins. The list leaves out further states, from +33 up."]}}